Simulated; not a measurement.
{"formula": "Rh2VSn", "space_group": "I4/mmm", "property": "relaxed structure and ground state", "method": {"name": "BEEF-vdW", "program": "VASP 6.6.1", "in_general": "The crystal is relaxed with density functional theory in VASP, a plane-wave PAW code, using BEEF-vdW, a nonlocal van der Waals functional that was trained on molecules, solids and surfaces, with spin. DFT starts from a learned potential's guess (PET-MAD or PET-OMat) where that lies near the starting structure, and from the starting structure too where the guess goes far. A few collinear magnetic orders are tried wherever a moment survives, and the relaxation keeps the starting symmetry unless such an order lowers it. All this is at 0 K, for perfectly ordered crystals, without zero-point energy, spin–orbit coupling or a Hubbard U. VASP gives the energies, forces and stresses, and our own optimiser moves the atoms and the cell, with the stress corrected for the finite cutoff."}, "values": {"volume_Å3_per_atom": 15.62, "density_g_per_cm3": 9.98, "formation_energy_eV_per_atom": -0.407, "band_gap_eV": 0.0, "magnetic_order": "antiferromagnetic", "net_spin_moment_μB_per_formula_unit": 0.0, "largest_atomic_spin_moment_μB": 1.35}, "structure": {"cell": {"a": 4.113, "c": 7.387}, "sites": [["Rh", "4d", 0, 0.5, 0.25], ["V", "2a", 0, 0, 0], ["Sn", "2b", 0, 0, 0.5]], "relaxed_in": "BEEF-vdW", "starting_structure": "a measured one from the Crystallography Open Database", "before_relaxation": {"space_group": "I4/mmm", "cell": {"a": 4.062, "c": 7.291}, "sites": [["Rh", "4d", 0, 0.5, 0.25], ["V", "2a", 0, 0, 0], ["Sn", "2b", 0, 0, 0.5]]}}, "measured": ["Measured at an unlisted temperature: a = 4.062 Å and c = 7.291 Å (Suits, Solid State Communications 18, 423, 1976; COD 1522974). The relaxed volume is 3.9% larger."], "notes_on_the_results": {"notes": ["Relaxed Rh₂VSn: space group I4/mmm, 4 atoms in the primitive cell, 15.62 Å³ per atom, 9.98 g/cm³", "Neighbours: Rh has 4 V at 2.76 Å, 4 Sn at 2.76 Å and 4 Rh at 2.91 Å [cuboctahedron]. V has 8 Rh at 2.76 Å and 4 Sn at 2.91 Å [cuboctahedron]. Sn has 8 Rh at 2.76 Å and 4 V at 2.91 Å [cuboctahedron].", "Formation energy: −0.407 eV per atom, from fcc Rh (space group Fm-3m), bcc V (space group Im-3m) and grey Sn (space group Fd-3m).", "Magnetism: antiferromagnetic, with no net moment. Spins are parallel out to 4.11 Å, and opposed in half of the V–V pairs at 4.70 Å and in none at 5.82 Å. The spins form (001) layers 3.7 Å apart, two up and two down. The moments within atomic spheres, whose radii are about 0.4 of each atom's shortest bond and so grow with it, are V ±1.35 μB.", "This is the lowest state found from seven collinear starts. On the structure relaxed from parallel spins, rougher runs with fewer k-points give the states these energies in meV per V, by the share of V–V pairs that are opposed: this order (none at 4.11 Å, half at 4.70 Å and all at 7.40 Å), −8.9; none at 4.11 Å, all at 4.70 Å and none at 7.40 Å, −4.8; half at 4.11 Å, half at 4.70 Å and all at 7.40 Å, −2.1; parallel, 0; all at 4.11 Å, half at 4.70 Å and all at 7.40 Å, +5.0. With each relaxed and with the full k-points, this state lies 7.8 meV per V below parallel spins. The list leaves out further states, from +15.9 up.", "Band gap (BEEF-vdW): none, so it is a metal. The density of states at the Fermi level, averaged over about 0.1 eV, is 1.00 per eV per atom."]}, "run_times": {"this_calculation": ["VASP, BEEF-vdW single point, 8 runs: from 23 s (4 atoms, 432 k-points, light settings) to 4.0 min (8 atoms, 972 k-points, spin-polarised) on 16 vCPUs, summing to 14 min.", "VASP, BEEF-vdW single point, 4 runs (16 atoms, spin-polarised): from 5.0 min (128 k-points, light settings) to 15 min (486 k-points) on 32 vCPUs, summing to 32 min.", "The learned potential PET-OMat, finite-difference Hessian to precondition DFT's relaxation, 5 runs: from 7 s (16 atoms) to 12 s (8 atoms) on 4 vCPUs (AMD EPYC), summing to 47 s.", "VASP, BEEF-vdW relaxation, 4 runs (spin-polarised, 3 steps): from 2.6 min (4 atoms, 7×7×7 k-mesh) to 18 min (8 atoms, 972 k-points) on 16 vCPUs, summing to 40 min.", "VASP, BEEF-vdW relaxation (16 atoms, 486 k-points, spin-polarised, 3 steps): 53 min on 32 vCPUs (AMD EPYC).", "VASP, BEEF-vdW single point with band energies (16 atoms, 486 k-points, bands at 78 k-points, spin-polarised): 20 min on 32 vCPUs (Intel Xeon).", "Together these used 70 vCPU-hours."]}}